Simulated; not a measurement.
{"formula": "YWN3", "space_group": "Cmcm", "property": "relaxed structure and formation energy", "method": {"name": "r²SCAN", "program": "our DFT code", "known_error": "On compounds other than oxides and halides in our tests, it missed measured formation enthalpies by 0.06 eV per atom and volumes by 1.6% on average. Its competing phases and elements may have used any of our builds. Put on one zero, their energies agreed within 0.13 meV per atom in nine of ten, but about one magnetic run in fifty ended in another state."}, "notes": ["A learned potential took the relaxation's first steps, and DFT finished it. No distortion of lower symmetry was looked for, except any that an order of spins or orbitals brings, so the crystal may be unstable against one.", "The values with spin–orbit coupling rest on a further run, with no atom moved. All the others leave it out. In our tests on six compounds, our DFT code and VASP differed by 0.01 eV per atom on average in the coupling's effect on the formation energy.", "The hull is built from a list of measured and predicted phases of these elements, in the same method. Most of those were relaxed by a learned potential and then loosely by DFT, which in a few left the potential's cell as it was.", "In our tests the cohesive energies of 22 transition metals missed by 0.4 eV per atom on average, and a compound carries its elements' errors in proportion.", "A label such as N1 counts that element's sites, in the structure's order.", "The formation energy is relative to hcp Y (ferromagnetic in r²SCAN, unlike the real metal; the moments lower that metal by about 40 meV per Y atom), bcc W and N₂ molecules.", "The relaxed crystal is itself among the listed phases, one from the Materials Project.", "The gap in r²SCAN is typically 20 to 30% too narrow, by our tests."], "values": {"formation_energy_eV_per_atom": -1.195, "energy_above_hull_meV_per_atom": 28, "cohesive_energy_eV_per_atom": 6.49, "band_gap_eV": 1.46, "gap_is_direct": false, "least_direct_gap_eV": 1.82, "density_g_per_cm3": 7.67, "volume_Å3_per_atom": 13.63, "magnetic_order": "none", "formation_energy_with_spin_orbit_eV_per_atom": -1.183, "band_gap_with_spin_orbit_eV": 1.43, "least_direct_gap_with_spin_orbit_eV": 1.83, "dimensions_of_bonding": 3, "is_polar": false, "nearest_neighbours_Å": {"W–N": 1.82, "Y–N": 2.38}, "neighbours": {"Y": "7 N (4 at 2.38 and 3 at 2.48 Å), 1 W at 3.22 Å and 2 Y at 3.43 Å", "W": "4 N (2 at 1.82 and 2 at 1.93 Å), 1 Y at 3.22 Å and 2 W at 3.43 Å [WN₄ tetrahedron, angles 100 to 125°]", "N1": "2 W at 1.93 Å (125° apart) and 1 Y at 2.48 Å", "N2": "1 W at 1.82 Å and 3 Y (2 at 2.38 and 1 at 2.48 Å)"}, "lowest_mixture_of_other_formulas": [{"formula": "W2N3", "space_group": "Cm", "share_of_atoms": 0.5, "formation_energy_eV_per_atom": -0.562, "structure_is_from": "the Materials Project"}, {"formula": "YN", "space_group": "Fm-3m", "share_of_atoms": 0.4, "formation_energy_eV_per_atom": -1.959, "structure_is_from": "the Materials Project"}, {"formula": "N2", "space_group": "Pa-3", "share_of_atoms": 0.1, "formation_energy_eV_per_atom": -0.016, "structure_is_from": "the Materials Project"}], "energy_above_that_mixture_meV_per_atom": -129}, "structure": {"cell": {"a": 3.434, "b": 13.166, "c": 6.029}, "sites": [["Y", "4c", 0, 0.1846, 0.25], ["W", "4c", 0, 0.429, 0.25], ["N", "4c", 0, 0.9965, 0.25], ["N", "8f", 0, 0.3404, 0.0186]], "relaxed_in": "r²SCAN", "before_relaxation": {"source": "a calculated one from the Materials Project", "space_group": "Cmcm", "cell": {"a": 3.463, "b": 13.252, "c": 6.071}, "sites": [["Y", "4c", 0, 0.1853, 0.25], ["W", "4c", 0, 0.4293, 0.25], ["N", "4c", 0, 0.9968, 0.25], ["N", "8f", 0, 0.34, 0.018]]}}, "notes_on_the_results": {"notes": ["Through its 7 N, Y shares edges with 6 Y and 1 W, and corners with 6 W. Through its 4 N, W shares an edge with 1 Y, and corners with 6 Y and 2 W (W–N–W 125°).", "The crystal lies 28 meV per atom above another structure of this formula, one from our own calculations in space group Pnma. That structure has a formation energy of −1.223 eV per atom and 14.8 Å³ per atom, and is listed with 20 atoms in its primitive cell. On its own mesh of k-points, that structure's gap is 2.4 eV in r²SCAN.", "No moments survive from a start with parallel spins.", "The band gap is indirect, from Γ to a point near k = (0.51, 0, 0). The least direct gap lies at the zone-boundary point k = (0, 1, 0). Here k is in the reciprocal axes of the conventional cell."]}, "run_times": {"relaxation_and_ground_state": ["The learned potential PET-MAD, first guess at the structure, which DFT may not use (10 atoms): 15 s on 4 vCPUs (AMD EPYC).", "Our DFT code, r²SCAN single point, 3 runs (10 atoms): from 6 s (48 k-points) to 11 s (80 k-points, spin-polarised) on 4 vCPUs (AMD EPYC), summing to 27 s.", "Our DFT code, r²SCAN relaxation (10 atoms, 80 k-points, 7 steps): 12 s on 4 vCPUs (AMD EPYC).", "Our DFT code, r²SCAN single point with band energies, 2 runs (10 atoms, 80 k-points): 7 s (bands at 15 k-points) and 10 s (bands at 97 k-points) on 4 vCPUs (AMD EPYC).", "Our DFT code, r²SCAN+SOC single point with band energies (10 atoms, 48 k-points, bands at 11 k-points): 13 s on 4 vCPUs (AMD EPYC).", "Together these used 5.6 vCPU-minutes."]}}